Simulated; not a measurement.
{"formula": "WS0.75Se1.25", "space_group": "P6_3/mmc", "property": "random alloy", "of": {"alloy": "W(S1-xSex)2", "x": 0.625}, "method": {"name": "r²SCAN+rVV10 on a special quasirandom cell of 108 atoms, at 0 K and without the entropy of mixing; the gap is HSE06's without spin–orbit coupling, self-consistent on one k-point, plus what a dense mesh adds in the end members, and with degenerate band edges averaged", "program": "The DFT code, and icet 4.0 for the arrangement", "known_error": "In our tests on 150 semiconductors to which it gave 1 to 4 eV, HSE06 missed the measured gap by 0.3 eV on average, and was up to about 1 eV too narrow in ionic ones; in 15 alloys, mostly of tetrahedral semiconductors, its bowing was 0.2 eV off on average."}, "notes": ["The gap with spin–orbit coupling is HSE06's, less the 0.06 eV that the coupling takes from the end members' gaps in r²SCAN+rVV10, in proportion.", "The distances are means over each shared site's 3 nearest atoms.", "The formation energy is relative to bcc W, orthorhombic S₈ and trigonal Se.", "Our list of phases has no other structure of this formula, so none was compared.", "Coordinates of k are in the reciprocal axes of the conventional cell."], "structure": {"cell": {"a": 3.248, "c": 13.007}, "sites": [["W", "2c", "1/3", "2/3", 0.25], [{"S": 0.375, "Se": 0.625}, "4f", "1/3", "2/3", 0.6249]], "relaxed_in": "r²SCAN+rVV10", "starting_structure": "one between the relaxed WS2 and WSe2, both begun in the structure of WS2, which is a measured one from the Crystallography Open Database"}, "values": {"band_gap_eV": 1.54, "band_gap_with_spin_orbit_eV": 1.48, "gap_type": "indirect", "valence_top_at": "Γ", "conduction_bottom_at": "near k = (0.17, 0.17, 0)", "least_direct_gap_eV": 2.04, "gaps_to_the_conduction_edge_at_other_points_eV": {"K": 1.73}, "bowing_at_this_x_eV": -0.01, "end_members_gaps_in_this_structure_eV": {"WS2": 1.57, "WSe2": 1.51}, "mixing_energy_meV_per_atom": 2.4, "interaction_parameter_eV_per_shared_site": 0.015, "formation_energy_eV_per_atom": -0.725, "density_g_per_cm3": 8.57, "volume_Å3_per_atom": 19.81, "volume_above_vegards_law_percent": 0.6, "mean_nearest_neighbour_distances_Å": {"W–S": 2.41, "W–Se": 2.53}}, "ground_state": {"method": "r²SCAN+rVV10", "program": "dft", "energy_above_hull_meV_per_atom": 2}, "notes_on_the_results": {"notes": ["The structure is the supercell's average, in WS2's symmetry, and the atoms lie up to 0.14 Å from its sites. A learned potential took the relaxation's first steps, and DFT finished it."]}, "run_times": {"this_property": ["r²SCAN+rVV10 single point, 5 runs (6 atoms): from 3 s (72 k-points) to 26 s (98 k-points, spin-polarised) on 4 vCPUs, summing to 63 s.", "r²SCAN+rVV10 relaxation, 5 runs (6 atoms): from 14 s (98 k-points, 2 steps) to 48 s (98 k-points, 11 steps) on 4 vCPUs, summing to 2.6 min.", "r²SCAN+rVV10 relaxation (108 atoms, 2×2×2 k-mesh, 5 steps): 43 min on 16 vCPUs (Intel Xeon).", "r²SCAN+rVV10 single point with band energies, 7 runs (6 atoms): from 7 s (98 k-points, bands at 79 k-points) to 13 s (98 k-points, bands at 70 k-points) on 4 vCPUs, summing to 66 s.", "r²SCAN+rVV10 single point with band energies (108 atoms, 1 k-point, bands at 5 k-points): 6.0 min on 16 vCPUs (AMD EPYC).", "r²SCAN+rVV10+SOC single point with band energies, 3 runs (6 atoms): from 15 s (72 k-points, bands at 10 k-points) to 47 s (18 k-points, bands at 3 k-points) on 4 vCPUs, summing to 87 s.", "The learned potential PET-MAD, first guess at the structure, which DFT may not use (6 atoms): 12 s on 4 vCPUs (Intel Xeon).", "The learned potential PET-MAD, relaxations of the shaken end members, with the choice of their supercell (108 atoms): 31 s on 4 vCPUs (Intel Xeon).", "HSE06 single point with band energies, 4 runs (6 atoms, bands at 3 k-points): from 12 s to 66 s (both of those: 18 k-points) on 16 vCPUs (AMD EPYC), summing to 2.0 min.", "icet and the learned potential PET-MAD, search for a special quasirandom structure, and its relaxation to start DFT from (108 atoms): 34 s on 4 vCPUs (Intel Xeon).", "HSE06 single point with unfolded bands (108 atoms, 1 k-point, bands at 3 k-points): 21 min on 32 vCPUs (AMD EPYC).", "Together these used 25 vCPU-hours.", "Of these, the runs added for a random alloy's supercell used 25 vCPU-hours.", "Its runs, timed or not, include those on its pure end members."]}}